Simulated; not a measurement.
{"formula": "LiNb3O8", "space_group": "C2/c", "property": "electric field gradients and quadrupole couplings", "method": {"name": "r²SCAN", "program": "dft", "known_error": "In our tests on 74 crystals, 83 quadrupole couplings of various elements lay typically 10% from the measured ones, and within 25% four times in five, though small ones can be far off."}, "notes": ["The gradients are for atoms at rest. Vzz is the tensor's principal value of largest size. A coupling is the size of eQVzz/h, for the isotope's tabulated quadrupole moment Q (Stone, IAEA, INDC(NDS)-0833, 2021). A site's number counts its element's sites in the structure's order.", "The remaining notes are on the crystal's structure and ground state.", "In a wide-gap oxide of Ti, V, Nb, Ta, Mo or W, the gap in r²SCAN is typically 0 to 15% below the measured edge of absorption, by our tests."], "structure": {"cell": {"a": 9.47, "b": 11.601, "c": 5.021, "beta": 90.96}, "sites": [["Li", "4e", 0, 0.1607, 0.25], ["Nb", "4e", 0, 0.6622, 0.25], ["Nb", "8f", 0.237, 0.0908, 0.7494], ["O", "8f", 0.1154, 0.197, 0.6016], ["O", "8f", 0.1182, 0.3202, 0.074], ["O", "8f", 0.1311, 0.4363, 0.5779], ["O", "8f", 0.1469, 0.0493, 0.0656]], "relaxed_in": "r²SCAN", "starting_structure": "a guess, made by putting other elements into another crystal's structure, and relaxing or resizing it with learned potentials"}, "values": {"sites": {"Li": {"Vzz_1e21_V_per_m2": -0.034, "asymmetry": 0.77, "isotope": "7Li", "quadrupole_coupling_size_MHz": 0.032, "highest_NQR_line_MHz": 0.018}, "Nb1": {"Vzz_1e21_V_per_m2": 9.0, "asymmetry": 0.21, "Vzz_axis": "along b", "isotope": "93Nb", "quadrupole_coupling_size_MHz": 69.6, "highest_NQR_line_MHz": 11.6}, "Nb2": {"Vzz_1e21_V_per_m2": 7.78, "asymmetry": 0.45, "Vzz_axis": "at 25° to its shortest bond (to O)", "isotope": "93Nb", "quadrupole_coupling_size_MHz": 60.2, "highest_NQR_line_MHz": 9.86}, "O1": {"Vzz_1e21_V_per_m2": 2.26, "asymmetry": 0.29, "isotope": "17O", "quadrupole_coupling_size_MHz": 1.4, "highest_NQR_line_MHz": 0.413}, "O2": {"Vzz_1e21_V_per_m2": 2.49, "asymmetry": 0.47, "isotope": "17O", "quadrupole_coupling_size_MHz": 1.54, "highest_NQR_line_MHz": 0.445}, "O3": {"Vzz_1e21_V_per_m2": -2.56, "asymmetry": 0.42, "isotope": "17O", "quadrupole_coupling_size_MHz": 1.59, "highest_NQR_line_MHz": 0.461}, "O4": {"Vzz_1e21_V_per_m2": -1.88, "asymmetry": 0.59, "isotope": "17O", "quadrupole_coupling_size_MHz": 1.16, "highest_NQR_line_MHz": 0.329}}}, "ground_state": {"method": "r²SCAN", "program": "dft", "energy_above_hull_meV_per_atom": 0, "magnetic_order": "none"}, "notes_on_the_results": {"notes": ["By Löwdin's projections, Nb1's d orbitals hold 2.97 electrons, and dxy + dx²−y² − (dxz + dyz)/2 − dz² is +0.08, with z along the axis of Vzz; Nb2's d orbitals hold 3.02 electrons, and dxy + dx²−y² − (dxz + dyz)/2 − dz² is +0.01, with z along the axis of Vzz. These counts move charge from anions to cations, so they compare only between sites with like neighbours, and to about 0.03 electron. A positive imbalance makes Vzz more positive, but uneven p orbitals, which aren't counted, often outweigh it."]}, "run_times": {"this_property": ["r²SCAN single point with electric field gradients (24 atoms, 144 k-points): 9 s on 16 vCPUs (AMD EPYC).", "r²SCAN single point (24 atoms, 144 k-points): 10 s on 16 vCPUs (AMD EPYC).", "Together these used 5.1 vCPU-minutes."]}}